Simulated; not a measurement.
{"formula": "DyNi2P2", "space_group": "I4/mmm", "property": "Bader charges", "method": {"name": "r²SCAN, with Bader's analysis of the density", "program": "our DFT code", "known_error": "In our tests on ten compounds of lanthanides with 4f in the core, our DFT code's charge on the lanthanide was 0.03 to 0.08 e higher than VASP's, and no other element's differed by more."}, "notes": ["A Bader charge is not an oxidation state: in a salt it's usually smaller, and in an alloy it also counts how the atoms share the space.", "Our own script averages the atoms' charges, and gives any maximum of the density on a bond between two like atoms of a non-metal or metalloid to those atoms.", "Electrons between the atoms, as in an electride, count as an atom's unless the density has a maximum there.", "The remaining notes are on the crystal's structure and ground state.", "Dy is calculated as trivalent, with its 4f electrons held in the core, so their moment and levels are left out. Its PAW file is pslibrary's, regenerated with an added f projector that was set by agreement with VASP."], "structure": {"cell": {"a": 3.857, "c": 9.302}, "sites": [["Dy", "2a", 0, 0, 0], ["Ni", "4d", 0, 0.5, 0.25], ["P", "4e", 0, 0, 0.3759]], "relaxed_in": "r²SCAN", "starting_structure": "a calculated one from the Materials Project"}, "values": {"mean_charges_e": {"Dy": 1.64, "Ni": -0.04, "P": -0.78}, "mean_basin_volumes_Å3": {"Dy": 14.8, "Ni": 11.3, "P": 15.9}}, "ground_state": {"method": "r²SCAN", "program": "our DFT code", "energy_above_hull_meV_per_atom": 0, "magnetic_order_without_4f_moments": "none"}, "run_times": {"this_property": ["Our DFT code, r²SCAN single point with Bader charges (5 atoms, 1,600 k-points): 15 s on 4 vCPUs (AMD EPYC)."]}}